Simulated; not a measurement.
{"formula": "Fr2YbAgBr6", "space_group": "Fm-3m", "property": "magnetic ground state among collinear orders", "method": {"name": "r²SCAN+rVV10", "program": "dft", "known_error": "On compounds of Ce, Yb and the actinides in our tests, it told rightly whether a magnet has a net moment or is an antiferromagnet in 29 of 41, and gave moments to 30 of 43 that have no magnetic order."}, "notes": ["The moments are spins alone, and a site's is that within a sphere whose radius is about 0.4 of its atom's shortest bond.", "Nearly all the compounds of Fr from which the hull is built are copies of like elements' compounds, so a missing competing phase is likelier than usual.", "r²SCAN binds trivalent Yb too weakly, by about 0.6 eV for each Yb atom beyond its usual error, and divalent YbCl₂ by 0.4, in our tests against measurement. It also puts Yb's filled 4f levels too high, which narrows the gap of a compound of divalent Yb or closes it.", "Beside the open 4f shell of trivalent Ce, Eu or Yb, the gap in r²SCAN+rVV10 usually opens at the 4f levels, and was 4 to 8 times too narrow in our tests on five oxides."], "caution": "Some of these results are doubtful; see the notes after them.", "values": {"magnetic_order": "antiferromagnetic", "kind_of_order_is_decided_in_this_method": true, "net_moment_μB_per_formula_unit": 0.0, "site_moments_μB": {"Yb": [0.72, -0.72]}, "list_of_orders_from_another_structure_or_filling": [{"order": "the ground state's order (spins opposed in half of the Yb–Yb pairs at 7.85 Å)", "energy_meV_per_magnetic_atom": -149}, {"order": "spins opposed in 2/3 of the Yb–Yb pairs at 7.85 Å", "energy_meV_per_magnetic_atom": -51}, {"order": "parallel spins", "energy_meV_per_magnetic_atom": 0}, {"order": "no moments", "energy_meV_per_magnetic_atom": 107}]}, "structure": {"cell": {"a": 11.113}, "sites": [["Fr", "8c", 0.25, 0.25, 0.25], ["Ag", "4a", 0, 0, 0], ["Yb", "4b", 0.5, 0.5, 0.5], ["Br", "24e", 0.2521, 0, 0]], "relaxed_in": "r²SCAN+rVV10", "starting_structure": "a guess, made by putting other elements into another crystal's structure, with its cell estimated from like compounds, by learned potentials and a fit to DFT's volumes"}, "ground_state": {"method": "r²SCAN+rVV10", "program": "dft", "energy_above_hull_meV_per_atom": 0}, "notes_on_the_results": {"notes": ["By their coarse meshes of k-points, the list's energies can be several meV off.", "Spins are opposed in half of the Yb–Yb pairs at 7.86 Å and in all at 11.11 Å. The spins form alternating (111) layers, 6.4 Å apart.", "This is the lowest state found from eight collinear starts. The list's distances and energies, per Yb, are from rougher runs with fewer k-points, on the structure to which parallel spins first relaxed. With the two compared states relaxed and with the full k-points, this state lies 6.8 meV per Yb below parallel spins.", "Parallel spins gain 151 meV per Yb on leaving the crystal's symmetry, under which the electrons share a degenerate level's orbitals equally. That comes from filling some of those orbitals rather than others, together with the distortion, and mostly from the filling if the atoms hardly move. The comparison of the orders allows for it.", "Spin–orbit coupling, which the search of orders leaves out, splits an f shell's levels by itself, so the real crystal may gain nothing by distorting.", "In its magnetic order, a distortion strains the crystal by up to 0.5% and shifts atoms by up to 0.02 Å, which is averaged out in the structure that is given.", "The list is from before parallel spins gained 151 meV per Yb, so its differences hold much of that gain, and aren't couplings of the spins.", "Its bands and formation energy have no values with spin–orbit coupling, since the further runs for that didn't find the crystal's gap again, even without the coupling.", "The sizes of their spin moments in μB with the coupling, and in brackets without it, are: Yb 0.65 (0.64)."]}}